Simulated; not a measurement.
{"formula": "CuCrGeS4", "space_group": "Imma", "property": "orbital make-up of the electronic states", "method": {"name": "r²SCAN, with Löwdin's projections of the states", "program": "our DFT code", "known_error": "In our tests on 61 crystals, our DFT code and VASP agreed within 0.05 eV on a centre and 1 point on a share nine times in ten, but another choice of orbitals often changes a share by 10 to 60% of itself, and typically moves a centre by 0.1 eV, or by 0.3 for an early metal's d and 0.7 for a metal's p."}, "notes": ["Our DFT code projects the states on free atoms' orbitals, made orthogonal by Löwdin's method, and our own script averages over energy, so counts and shares are approximate.", "A shell's centre is the mean energy of the middle 80% of its filled states, over all its element's atoms, and its marks are the means around their 10% and 90% points. Its count includes its share of the bonds, so a formally empty shell has one too.", "Energies are from the valence-band top, and states are counted down to −12 eV, or −17 for Cr 3d, Ge 4s, Ge 4p and S 3p. A shell may have gaps between its marks, so its centre is a mean and needn't be a level. Weight in a distant band can pull a mark far out, and the centre too.", "The shares of the highest filled and the lowest empty state are means over any states that are degenerate with them. Those within 0.3 eV can differ, since a flatter band nearby can outweigh that state.", "The rest of the states lies in shells that aren't named, such as most elements' outer s, or in no orbital, as between the atoms. Most metals' empty p shells aren't projected on, so their neighbours' counts and shares take in part of that weight.", "The remaining notes are on the crystal's structure and ground state.", "r²SCAN can choose the wrong magnetic order, or give one to a crystal that really has none."], "caution": "The crystal's structure or ground state is in some doubt; see the notes after the results.", "values": {"filled_shells": {"Cu 3d": {"electrons_per_atom": 9.7, "centre_eV": -1.98, "lower_mark_eV": -3.8, "upper_mark_eV": -0.7}, "Cr 3d": {"electrons_per_atom": 4.7, "centre_eV": -2.51, "lower_mark_eV": -5.8, "upper_mark_eV": -1.1}, "Ge 4s": {"electrons_per_atom": 1.3, "centre_eV": -9.51, "lower_mark_eV": -15.2, "upper_mark_eV": -3.8}, "Ge 4p": {"electrons_per_atom": 2.1, "centre_eV": null, "lower_mark_eV": null, "upper_mark_eV": -2.4}, "S 3p": {"electrons_per_atom": 4.6, "centre_eV": -3.57, "lower_mark_eV": -6.3, "upper_mark_eV": -1.0}}, "shares_within_0.3_eV_of_the_valence_band_top_percent": {"S 3p": 56, "Cu 3d": 34, "Cr 3d": 5, "Ge 4p": 1, "the rest": 3}, "shares_within_0.3_eV_of_the_conduction_band_bottom_percent": {"S 3p": 41, "Ge 4s": 22, "Cr 3d": 15, "Cu 3d": 13, "Ge 4p": 2, "the rest": 8}, "shares_of_the_highest_filled_state_percent": {"S 3p": 64, "Cu 3d": 32, "Ge 4p": 1, "the rest": 3}, "shares_of_the_lowest_empty_state_percent": {"S 3p": 39, "Ge 4s": 20, "Cu 3d": 18, "Cr 3d": 14, "Ge 4p": 1, "the rest": 9}}, "structure": {"cell": {"a": 7.017, "b": 7.063, "c": 9.866}, "sites": [["Cu", "4e", 0, 0.25, 0.6314], ["Cr", "4c", 0.25, 0.25, 0.25], ["Ge", "4a", 0, 0, 0], ["S", "8h", 0, 0.0179, 0.2426], ["S", "8i", 0.2396, 0.25, 0.0072]], "relaxed_in": "r²SCAN", "starting_structure": "a calculated one from the Alexandria database"}, "ground_state": {"method": "r²SCAN", "program": "our DFT code", "energy_above_hull_meV_per_atom": 0, "magnetic_order": "antiferromagnetic"}, "notes_on_the_results": {"notes": ["Part of Ge 4p lies far down, among the s bands, which pull its lower mark down to −13.9 eV, and can pull its centre too, which comes out at −7.02 eV, so neither is given as a value.", "The remaining notes are on the crystal's structure and ground state.", "Without a U, the gap in r²SCAN of a compound with moments on an open d shell can be several times too narrow."]}, "run_times": {"this_property": ["Our DFT code, r²SCAN single point with density of states (28 atoms, 48 k-points, 384-point k-mesh for the density of states, spin-polarised): 1.8 min on 16 vCPUs (AMD EPYC)."]}}